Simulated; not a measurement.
{"formula": "Sr2In5Al3", "space_group": "P-4m2", "property": "electric field gradients and quadrupole couplings", "method": {"name": "r²SCAN", "program": "dft", "known_error": "In our tests on 74 crystals, 83 quadrupole couplings of various elements lay typically 10% from the measured ones, and within 25% four times in five, though small ones can be far off."}, "notes": ["The gradients are for atoms at rest. Vzz is the tensor's principal value of largest size. A coupling is the size of eQVzz/h, for the isotope's tabulated quadrupole moment Q (Stone, IAEA, INDC(NDS)-0833, 2021). A site's number counts its element's sites in the structure's order.", "Spin–orbit coupling is left out, which can move the gradients at and beside In. In our tests it moved some heavy elements' by next to nothing, and Bi's in Bi₂Se₃ by over half."], "caution": "Some of these results are doubtful; see the notes after them.", "structure": {"cell": {"a": 4.746, "c": 11.698}, "sites": [["Sr", "2g", 0, 0.5, 0.2627], ["In", "1a", 0, 0, 0], ["In", "1b", 0.5, 0.5, 0], ["In", "1c", 0.5, 0.5, 0.5], ["In", "2g", 0, 0.5, 0.8513], ["Al", "1d", 0, 0, 0.5], ["Al", "2g", 0, 0.5, 0.6231]], "relaxed_in": "r²SCAN", "starting_structure": "a calculated one from the Alexandria database"}, "values": {"sites": {"Sr": {"Vzz_1e21_V_per_m2": 1.57, "asymmetry": 0.17, "isotope": "87Sr", "quadrupole_coupling_size_MHz": 11.6, "highest_NQR_line_MHz": 1.92}, "In1": {"Vzz_1e21_V_per_m2": -8.48, "asymmetry": 0.0, "isotope": "115In", "quadrupole_coupling_size_MHz": 158, "highest_NQR_line_MHz": 26.4}, "In2": {"Vzz_1e21_V_per_m2": -8.45, "asymmetry": 0.0, "isotope": "115In", "quadrupole_coupling_size_MHz": 158, "highest_NQR_line_MHz": 26.3}, "In3": {"Vzz_1e21_V_per_m2": -9.34, "asymmetry": 0.0, "isotope": "115In", "quadrupole_coupling_size_MHz": 174, "highest_NQR_line_MHz": 29.1}, "In4": {"Vzz_1e21_V_per_m2": -6.75, "asymmetry": 0.04, "isotope": "115In", "quadrupole_coupling_size_MHz": 126, "highest_NQR_line_MHz": 21.0}, "Al1": {"Vzz_1e21_V_per_m2": -2.02, "asymmetry": 0.0, "Vzz_axis": "along c", "isotope": "27Al", "quadrupole_coupling_size_MHz": 7.15, "highest_NQR_line_MHz": 2.15}, "Al2": {"Vzz_1e21_V_per_m2": 0.39, "asymmetry": 0.37, "Vzz_axis": "at right angles to c", "isotope": "27Al", "quadrupole_coupling_size_MHz": 1.38, "highest_NQR_line_MHz": 0.404}}}, "ground_state": {"method": "r²SCAN", "program": "dft", "energy_above_hull_meV_per_atom": 46, "magnetic_order": "none"}, "notes_on_the_results": {"notes": ["By Löwdin's projections, Al1's p orbital along the axis of Vzz holds 0.80 electrons, and the two across it 0.62 each on average; Al2's p orbital along the axis of Vzz holds 0.74 electrons, and the two across it 0.76 each on average. These counts move charge from anions to cations, so they compare only between sites with like neighbours, and to about 0.03 electron. In our tests an imbalance of under 0.2 electron followed the gradient poorly.", "At Sr, In1, In2, In3 and In4, a coarser mesh of k-points may change the gradient by up to a quarter, or by 0.04 × 10²¹ V/m² where it is small."]}, "run_times": {"this_property": ["r²SCAN single point with electric field gradients, 2 runs (10 atoms): 13 s (726 k-points) and 18 s (1,440 k-points) on 16 vCPUs (AMD EPYC).", "r²SCAN single point (10 atoms, 384 k-points): 27 s on 4 vCPUs (AMD EPYC).", "Together these used 10 vCPU-minutes."]}}